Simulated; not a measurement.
{"material": "amorphous Mg₀.₉Sc₀.₁O₁.₀₅ on GaN", "family": "amorphous insulators on GaN and silicon carbide", "design": {"channel": "GaN", "host": "Mg", "guest": "Sc", "share": 0.1, "nitrogen": 0}, "what": "one cell of amorphous Mg₀.₉Sc₀.₁O₁.₀₅", "formula": "Mg56Sc6O65", "method": "Quenched from the melt with the learned potential PET-MAD, which also gave the vibrations, and relaxed with its cell in r²SCAN (our DFT code). The gap with vibrations is from one snapshot, so its difference from the gap at rest is noisy. A gap is at Γ. It passes over one filled level for every 20 anions, and up to as many empty ones that are spread over fewer than ten atoms. The optical permittivity is from r²SCAN in VASP.", "check_against_measurements": {"summary": "Barriers for holes were compared with 18 photoemission values from three groups, mostly of simple oxides on GaN. A change of insulator within one group's values was 0.63 eV off, against 1.03 eV for predicting no change, but among the metal oxides alone it was hardly better than predicting no change. Barriers for electrons failed the same check (1.6 eV off, no better than no change), and oxynitrides, the interface's own dipole and the other properties are unchecked.", "properties": {"barrier for holes": {"bar": "missed, with an error in a change of 0.63 eV, where 0.5 was allowed and predicting no change gives 1.03", "least_change_taken_as_resolved": "0.65 eV"}}, "failed": {"barrier for electrons": "an error in a change of 1.63 eV, against a bar of 0.50 and 1.60 for predicting no change"}}, "known_limit": "Against 12 measured cases on GaN and SiC, ten of this method's conduction edges were within about 0.8 eV, as often high as low. MgO's was about 3 eV too low, and that of an oxide of Al and Ti 1.5 eV too high. So a change in the barrier for electrons between insulators was no better than predicting none.", "caveats": ["By our own rule, a cell is partly crystallised if its cations' strongest Bragg peak is over half a perfect crystal's. Glassy ones have 0.15 to 0.4 of it, and some lie between.", "The hybrid's gaps of these glasses can miss those of real films by about 2 eV either way. Silica's is 9.9 eV against a measured 8.9 (Afanas'ev and Stesmans, 2000), and MgO's barriers on GaN are 2.3 eV for holes and 0.1 for electrons, against a measured 1.2 and 2.8 (Supardan and colleagues, 2019)."], "quench_ps": 14.1, "partly_crystallised": false, "density_g_cm3": 3.087, "optical_permittivity_zz": 3.067, "gap_ev": {"r2scan": 3.623, "hse06": 4.556, "dielectric_dependent_pbe0": 6.008, "dielectric_dependent_pbe0_with_vibrations": 5.65}, "cations": {"Mg": {"anions_around": 4.732, "median_bond_angstrom": 2.033}, "Sc": {"anions_around": 5.333, "median_bond_angstrom": 2.1}}, "largest_force_left_ev_angstrom": 0.033, "structure_from_learned_potential": {"lattice_angstrom": [[11.301, 0.0, 0.0], [0.0, 11.301, 0.0], [0.0, 0.0, 11.301]], "sites_fractional": [["Mg", 0.5335, 0.014, 0.0758], ["O", 0.9772, 0.3244, 0.4204], ["O", 0.0355, 0.6334, 0.6878], ["Mg", 0.9486, 0.0448, 0.8214], ["Mg", 0.671, 0.4598, 0.665], ["Mg", 0.5225, 0.7592, 0.3211], ["O", 0.2844, 0.5934, 0.7901], ["Mg", 0.0679, 0.2164, 0.3048], ["Sc", 0.0464, 0.2185, 0.5699], ["O", 0.3208, 0.0154, 0.5944], ["O", 0.1899, 0.7568, 0.2603], ["O", 0.4986, 0.8823, 0.4615], ["Mg", 0.1417, 0.9234, 0.4059], ["O", 0.2457, 0.9579, 0.0601], ["Mg", 0.3904, 0.8243, 0.8345], ["O", 0.4685, 0.4269, 0.6799], ["Mg", 0.9844, 0.4783, 0.2976], ["O", 0.7993, 0.5886, 0.7884], ["O", 0.7244, 0.532, 0.0415], ["Sc", 0.9219, 0.4905, 0.704], ["O", 0.5121, 0.1399, 0.4553], ["Mg", 0.722, 0.6216, 0.2152], ["Mg", 0.4528, 0.538, 0.5189], ["O", 0.2039, 0.4851, 0.0216], ["O", 0.4105, 0.653, 0.3937], ["O", 0.7105, 0.0262, 0.0703], ["O", 0.0642, 0.1132, 0.7115], ["Sc", 0.806, 0.3657, 0.4378], ["Mg", 0.4797, 0.7541, 0.0599], ["Mg", 0.2899, 0.1232, 0.2082], ["O", 0.8154, 0.4999, 0.5603], ["O", 0.0198, 0.5993, 0.1529], ["Mg", 0.8123, 0.8903, 0.0803], ["Mg", 0.2106, 0.7179, 0.6914], ["Mg", 0.2015, 0.6186, 0.1446], ["O", 0.5454, 0.1798, 0.9582], ["Mg", 0.268, 0.1294, 0.4644], ["Mg", 0.032, 0.4629, 0.051], ["Mg", 0.6907, 0.1369, 0.4596], ["O", 0.7694, 0.7918, 0.9443], ["Mg", 0.717, 0.1713, 0.9624], ["Sc", 0.2272, 0.6369, 0.4027], ["O", 0.5939, 0.6149, 0.6075], ["Mg", 0.3435, 0.5649, 0.9481], ["Mg", 0.8008, 0.4174, 0.9316], ["Mg", 0.4635, 0.2663, 0.0783], ["O", 0.4059, 0.7629, 0.6718], ["O", 0.1209, 0.1219, 0.1657], ["Mg", 0.5532, 0.5014, 0.0488], ["O", 0.9856, 0.8932, 0.335], ["Mg", 0.2751, 0.4135, 0.6682], ["O", 0.2944, 0.2449, 0.0729], ["Mg", 0.3019, 0.8706, 0.1963], ["O", 0.8471, 0.7849, 0.5214], ["O", 0.5128, 0.6506, 0.9086], ["O", 0.0847, 0.0918, 0.4424], ["O", 0.5077, 0.9281, 0.9134], ["Mg", 0.1255, 0.5392, 0.8522], ["O", 0.2855, 0.14, 0.8584], ["Mg", 0.2766, 0.381, 0.4254], ["O", 0.459, 0.3927, 0.4214], ["Mg", 0.5324, 0.3121, 0.821], ["O", 0.1794, 0.7863, 0.522], ["O", 0.2946, 0.9886, 0.3361], ["O", 0.9697, 0.4384, 0.8924], ["Mg", 0.7436, 0.6432, 0.5064], ["Mg", 0.2184, 0.0408, 0.7321], ["O", 0.2237, 0.2758, 0.5606], ["Mg", 0.4801, 0.0043, 0.3362], ["Mg", 0.2188, 0.3614, 0.1737], ["O", 0.0457, 0.69, 0.9184], ["O", 0.0412, 0.3524, 0.1802], ["Mg", 0.5244, 0.2633, 0.3186], ["O", 0.6393, 0.9202, 0.6703], ["O", 0.2717, 0.5229, 0.5344], ["O", 0.991, 0.8807, 0.0538], ["O", 0.5417, 0.3839, 0.1809], ["O", 0.9331, 0.3122, 0.683], ["O", 0.8365, 0.0979, 0.5528], ["O", 0.7008, 0.3514, 0.806], ["O", 0.4781, 0.1294, 0.2035], ["O", 0.8348, 0.7573, 0.192], ["O", 0.7328, 0.995, 0.3568], ["Mg", 0.691, 0.6464, 0.9083], ["Mg", 0.1846, 0.1117, 0.0016], ["O", 0.3044, 0.7216, 0.032], ["Mg", 0.5062, 0.2829, 0.5696], ["Mg", 0.0401, 0.275, 0.8208], ["Mg", 0.9631, 0.2125, 0.0976], ["Sc", 0.7041, 0.9316, 0.8366], ["O", 0.1768, 0.3759, 0.7986], ["O", 0.8037, 0.4788, 0.295], ["Mg", 0.0257, 0.9863, 0.184], ["Mg", 0.4476, 0.514, 0.2782], ["Sc", 0.1572, 0.8315, 0.9698], ["O", 0.5087, 0.1706, 0.7089], ["O", 0.2195, 0.8681, 0.8062], ["O", 0.6761, 0.7043, 0.3648], ["O", 0.8786, 0.8943, 0.7618], ["Mg", 0.7451, 0.1065, 0.2226], ["O", 0.2507, 0.2507, 0.3203], ["Mg", 0.5612, 0.7862, 0.591], ["Mg", 0.919, 0.731, 0.799], ["Mg", 0.7944, 0.8321, 0.3518], ["Mg", 0.0109, 0.7322, 0.2685], ["O", 0.6836, 0.2994, 0.5604], ["O", 0.4803, 0.8765, 0.1895], ["Mg", 0.3422, 0.8563, 0.5314], ["O", 0.8031, 0.2857, 0.0559], ["Mg", 0.7767, 0.22, 0.6925], ["O", 0.5334, 0.6294, 0.17], ["Mg", 0.9132, 0.045, 0.3998], ["Mg", 0.4575, 0.601, 0.7419], ["Mg", 0.4482, 0.0897, 0.85], ["Mg", 0.7241, 0.3688, 0.1856], ["O", 0.2653, 0.5024, 0.2704], ["O", 0.9136, 0.1153, 0.2375], ["O", 0.0402, 0.6135, 0.3967], ["O", 0.7769, 0.0948, 0.8224], ["O", 0.7047, 0.2493, 0.319], ["Mg", 0.4977, 0.0337, 0.5977], ["O", 0.0188, 0.1539, 0.944], ["Mg", 0.8088, 0.9316, 0.6083], ["O", 0.4399, 0.409, 0.9455], ["Mg", 0.006, 0.7118, 0.5324], ["Mg", 0.284, 0.3174, 0.9176], ["Mg", 0.9308, 0.7063, 0.0474]]}, "structure_after_r2scan": {"lattice_angstrom": [[11.151, 0.054, -0.063], [0.054, 11.248, 0.148], [-0.063, 0.148, 11.457]], "sites_fractional": [["Mg", 0.5314, 0.0144, 0.0767], ["O", 0.9775, 0.3223, 0.4177], ["O", 0.0372, 0.6314, 0.6886], ["Mg", 0.951, 0.0418, 0.8274], ["Mg", 0.666, 0.4567, 0.6595], ["Mg", 0.5241, 0.7592, 0.3249], ["O", 0.2847, 0.6014, 0.7939], ["Mg", 0.0668, 0.2133, 0.3033], ["Sc", 0.0405, 0.2119, 0.5683], ["O", 0.3217, 0.0155, 0.5975], ["O", 0.1869, 0.7578, 0.2567], ["O", 0.5012, 0.878, 0.4612], ["Mg", 0.1392, 0.921, 0.4013], ["O", 0.2517, 0.9557, 0.058], ["Mg", 0.3954, 0.8176, 0.8355], ["O", 0.4662, 0.4249, 0.6778], ["Mg", 0.9853, 0.4774, 0.2937], ["O", 0.7986, 0.5969, 0.7852], ["O", 0.7273, 0.5314, 0.0388], ["Sc", 0.9184, 0.4897, 0.707], ["O", 0.5106, 0.1397, 0.4578], ["Mg", 0.7219, 0.6231, 0.2177], ["Mg", 0.4496, 0.5377, 0.5175], ["O", 0.2052, 0.4833, 0.0214], ["O", 0.4087, 0.6514, 0.3888], ["O", 0.7086, 0.0276, 0.0771], ["O", 0.0627, 0.1112, 0.7142], ["Sc", 0.8066, 0.3685, 0.4383], ["Mg", 0.482, 0.7566, 0.0616], ["Mg", 0.2933, 0.1235, 0.212], ["O", 0.814, 0.4998, 0.5609], ["O", 0.0183, 0.5996, 0.1506], ["Mg", 0.8091, 0.891, 0.0813], ["Mg", 0.2131, 0.7261, 0.6918], ["Mg", 0.2002, 0.6178, 0.1442], ["O", 0.5438, 0.1794, 0.9587], ["Mg", 0.2683, 0.1273, 0.4646], ["Mg", 0.0307, 0.4663, 0.0474], ["Mg", 0.6916, 0.1386, 0.4617], ["O", 0.7664, 0.7938, 0.9483], ["Mg", 0.7172, 0.167, 0.9656], ["Sc", 0.2249, 0.6376, 0.4003], ["O", 0.59, 0.615, 0.6061], ["Mg", 0.3436, 0.5683, 0.9491], ["Mg", 0.7989, 0.4139, 0.9324], ["Mg", 0.467, 0.2674, 0.0782], ["O", 0.4039, 0.766, 0.6711], ["O", 0.1237, 0.118, 0.1673], ["Mg", 0.5553, 0.5032, 0.0505], ["O", 0.9813, 0.8917, 0.3322], ["Mg", 0.2715, 0.4051, 0.6625], ["O", 0.296, 0.245, 0.0741], ["Mg", 0.3036, 0.8711, 0.1991], ["O", 0.8489, 0.7864, 0.5241], ["O", 0.5113, 0.6574, 0.9061], ["O", 0.0842, 0.0875, 0.4422], ["O", 0.5109, 0.9274, 0.9127], ["Mg", 0.1254, 0.5423, 0.8473], ["O", 0.2848, 0.1445, 0.8593], ["Mg", 0.2735, 0.3803, 0.4228], ["O", 0.4593, 0.3934, 0.4215], ["Mg", 0.5322, 0.3128, 0.8207], ["O", 0.1791, 0.7854, 0.5188], ["O", 0.2979, 0.9844, 0.3396], ["O", 0.968, 0.437, 0.8906], ["Mg", 0.7425, 0.6468, 0.5113], ["Mg", 0.2209, 0.0426, 0.7343], ["O", 0.221, 0.2722, 0.558], ["Mg", 0.4901, 0.0037, 0.3392], ["Mg", 0.2194, 0.3606, 0.1728], ["O", 0.0459, 0.6901, 0.9194], ["O", 0.0397, 0.3518, 0.1773], ["Mg", 0.5227, 0.2646, 0.32], ["O", 0.6399, 0.9214, 0.6702], ["O", 0.2691, 0.5204, 0.5318], ["O", 0.9907, 0.8828, 0.0519], ["O", 0.5407, 0.3839, 0.1815], ["O", 0.9335, 0.3117, 0.6805], ["O", 0.8421, 0.099, 0.5512], ["O", 0.7023, 0.3546, 0.8027], ["O", 0.4831, 0.1293, 0.2062], ["O", 0.8335, 0.7581, 0.1918], ["O", 0.7276, 0.9964, 0.3598], ["Mg", 0.692, 0.648, 0.9066], ["Mg", 0.1882, 0.1119, 0.004], ["O", 0.3052, 0.719, 0.035], ["Mg", 0.5049, 0.2818, 0.5693], ["Mg", 0.0439, 0.2715, 0.8167], ["Mg", 0.9633, 0.2129, 0.0962], ["Sc", 0.7041, 0.931, 0.8353], ["O", 0.1773, 0.3796, 0.7966], ["O", 0.8035, 0.4785, 0.2931], ["Mg", 0.0225, 0.9855, 0.1824], ["Mg", 0.4475, 0.5148, 0.278], ["Sc", 0.1598, 0.8311, 0.9708], ["O", 0.5123, 0.1699, 0.7105], ["O", 0.221, 0.8698, 0.8093], ["O", 0.6799, 0.7018, 0.3651], ["O", 0.8797, 0.8945, 0.7642], ["Mg", 0.7407, 0.1088, 0.2249], ["O", 0.2527, 0.2491, 0.3206], ["Mg", 0.5603, 0.7876, 0.5958], ["Mg", 0.9236, 0.7296, 0.7945], ["Mg", 0.795, 0.8329, 0.3525], ["Mg", 0.0068, 0.7316, 0.2639], ["O", 0.6827, 0.2991, 0.56], ["O", 0.4833, 0.8759, 0.1902], ["Mg", 0.3418, 0.8613, 0.5269], ["O", 0.7983, 0.2835, 0.0574], ["Mg", 0.7756, 0.2212, 0.6953], ["O", 0.5364, 0.6282, 0.1694], ["Mg", 0.9113, 0.0436, 0.3973], ["Mg", 0.4546, 0.5989, 0.7411], ["Mg", 0.4482, 0.0898, 0.8509], ["Mg", 0.7265, 0.3688, 0.1865], ["O", 0.2615, 0.5006, 0.2708], ["O", 0.9121, 0.1163, 0.2369], ["O", 0.0372, 0.6124, 0.3939], ["O", 0.777, 0.0948, 0.8265], ["O", 0.7054, 0.2508, 0.3224], ["Mg", 0.4988, 0.035, 0.6023], ["O", 0.0194, 0.1547, 0.9452], ["Mg", 0.813, 0.9316, 0.6098], ["O", 0.444, 0.4123, 0.945], ["Mg", 0.0071, 0.7059, 0.5306], ["Mg", 0.2835, 0.3238, 0.9207], ["Mg", 0.9266, 0.7085, 0.0431]]}, "run_times": ["r²SCAN and HSE06 on the channel's crystal in our DFT code (4 atoms): 11 s on 16 vCPUs (Intel Xeon).", "melt, quench and vibrations of the glass with PET-MAD, 6 runs (127 atoms): 2,487 to 2,578 s each on 4 vCPUs (AMD EPYC).", "r²SCAN relaxation of the glass in our DFT code, 6 runs (127 atoms): 144 to 797 s each on 16 vCPUs (AMD EPYC).", "levels of the glass in our DFT code, once with HSE06 and twice with dielectric-dependent PBE0, 6 runs (127 atoms): 471 to 939 s each on 16 vCPUs (AMD EPYC, Intel Xeon).", "melt and quench of the insulator on the channel with PET-MAD, 10 runs (310 atoms): 1,018 to 2,305 s each on 16 vCPUs (AMD EPYC, Intel Xeon).", "r²SCAN relaxation of the stack in our DFT code, 10 runs (400 atoms): 310 to 557 s each on 16 vCPUs (AMD EPYC, Intel Xeon)."]}